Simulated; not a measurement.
{"formula": "LaIrAl", "space_group": "Pbcm", "property": "relaxed structure and formation energy", "method": {"name": "r²SCAN", "program": "our DFT code", "known_error": "On alloys and other crystals with few anions or none in our tests, it missed measured formation enthalpies by 0.05 eV per atom and volumes by 1.5% on average. Its competing phases and elements may have used any of our builds. Put on one zero, their energies agreed within 0.13 meV per atom in nine of ten, but about one magnetic run in fifty ended in another state."}, "notes": ["A learned potential took the relaxation's first steps, and DFT finished it. No distortion of lower symmetry was looked for, except any that an order of spins or orbitals brings, so the crystal may be unstable against one.", "The values with spin–orbit coupling rest on a further run, with no atom moved. All the others leave it out. In our tests on six compounds, our DFT code and VASP differed by 0.01 eV per atom on average in the coupling's effect on the formation energy.", "The hull is built from a list of measured and predicted phases of these elements, in the same method. Most of those were relaxed by a learned potential and then loosely by DFT, which in a few left the potential's cell as it was.", "In our tests the cohesive energies of 22 transition metals missed by 0.4 eV per atom on average, and a compound carries its elements' errors in proportion.", "The states at the Fermi level are averaged over about 0.1 eV.", "The formation energy is relative to double hcp La, fcc Ir and fcc Al."], "values": {"formation_energy_eV_per_atom": -0.884, "energy_above_hull_meV_per_atom": 0, "cohesive_energy_eV_per_atom": 5.77, "band_gap_eV": 0.0, "states_at_fermi_level_per_eV_per_atom": 0.45, "unenhanced_sommerfeld_coefficient_mJ_per_K2_per_mol_of_atoms": 1.06, "density_g_per_cm3": 9.2, "volume_Å3_per_atom": 21.54, "magnetic_order": "none", "formation_energy_with_spin_orbit_eV_per_atom": -0.872, "band_gap_with_spin_orbit_eV": 0.0, "states_at_fermi_level_with_spin_orbit_per_eV_per_atom": 0.45, "dimensions_of_bonding": 3, "is_polar": false, "nearest_neighbours_Å": {"Ir–Al": 2.58, "La–Ir": 3.02}, "neighbours": {"La": "5 Ir at 3.02 to 3.21 Å, 6 Al (2 at 3.19, 2 at 3.39 and 2 at 3.79 Å) and 4 La (2 at 3.61 and 2 at 3.76 Å)", "Ir": "4 Al (2 at 2.58 and 2 at 2.67 Å) and 5 La at 3.02 to 3.21 Å", "Al": "4 Ir (2 at 2.58 and 2 at 2.67 Å), 2 Al at 2.84 Å and 6 La (2 at 3.19, 2 at 3.39 and 2 at 3.79 Å)"}, "shortest_distances_of_other_pairs_Å": {"Ir–Ir": 3.39}, "lowest_mixture_of_other_formulas": [{"formula": "La2Ir2Al", "space_group": "C2/c", "share_of_atoms": 0.556, "formation_energy_eV_per_atom": -0.878, "structure_is_from": "Alexandria"}, {"formula": "LaIrAl2", "space_group": "Cmcm", "share_of_atoms": 0.444, "formation_energy_eV_per_atom": -0.871, "structure_is_by_analogy": true}], "energy_above_that_mixture_meV_per_atom": -9}, "structure": {"cell": {"a": 5.873, "b": 7.734, "c": 5.689}, "sites": [["La", "4d", 0.1462, 0.0911, 0.25], ["Ir", "4d", 0.3454, 0.4771, 0.25], ["Al", "4c", 0.5859, 0.25, 0]], "relaxed_in": "r²SCAN", "before_relaxation": {"source": "a calculated one from the Open Quantum Materials Database", "space_group": "Pbcm", "cell": {"a": 5.846, "b": 7.756, "c": 5.749}, "sites": [["La", "4d", 0.1459, 0.0949, 0.25], ["Ir", "4d", 0.3457, 0.4749, 0.25], ["Al", "4c", 0.5928, 0.25, 0]]}}, "notes_on_the_results": {"notes": ["Another structure of this formula, one built by analogy with a form of CeIrAl, in space group Pnma, lies 4 meV per atom below the crystal, which counts as a tie, and its volume is about 2% smaller.", "No lower state came from starting with parallel or opposed spins."]}, "run_times": {"relaxation_and_ground_state": ["The learned potential PET-MAD, first guess at the structure, which DFT may not use (12 atoms): 10 s on 4 vCPUs (AMD EPYC).", "Our DFT code, r²SCAN single point, 8 runs (12 atoms): from 15 s (144 k-points, light settings) to 78 s (144 k-points, spin-polarised, light settings) on 4 vCPUs (Intel Xeon), summing to 5.3 min.", "Our DFT code, r²SCAN single point, 4 runs: from 14 s (12 atoms, 350 k-points) to 30 s (24 atoms, 72 k-points, spin-polarised, light settings) on 16 vCPUs (Intel Xeon), summing to 83 s.", "Our DFT code, r²SCAN relaxation (12 atoms, 150 k-points, 6 steps): 14 s on 16 vCPUs (Intel Xeon).", "Our DFT code, r²SCAN single point with band energies (12 atoms, 200 k-points, bands at 148 k-points): 13 s on 16 vCPUs (AMD EPYC).", "Our DFT code, r²SCAN single point with density of states (12 atoms, 90 k-points, 720-point k-mesh for the density of states): 14 s on 16 vCPUs (Intel Xeon).", "Our DFT code, r²SCAN+SOC single point with density of states (12 atoms, 90 k-points, 720-point k-mesh for the density of states): 52 s on 16 vCPUs (Intel Xeon).", "Together these used 69 vCPU-minutes."]}}